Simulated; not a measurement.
{"formula": "SrCuV2O7", "space_group": "Pnma", "property": "magnetic ordering temperature, exchange couplings and magnons", "method": {"name": "r²SCAN+U (U = 3 eV on Cu and 1 eV on V) fit to collinear orders' energies, with a classical Monte Carlo", "program": "The DFT code and UppASD 6.0.2", "known_error": "Our tests had too few crystals with such spins to give its error."}, "notes": ["These values belong to the calculated collinear order, which may well not be the real one, and another order would have others.", "The couplings are from the energies of collinear orders, with the relaxed crystal held. 15 runs were made, in cells of up to 88 atoms. The k-meshes have 12 to 24 points.", "Without a U, this fit gave KCuF₃ five times its measured temperature, so with spins on Cu its temperatures may be far too high.", "The Curie–Weiss temperature is much rougher than an ordering temperature, and can have the wrong sign where couplings compete.", "A coupling's neighbours are the number of such pairs that an atom of its first site has, on average.", "With the same couplings, quantum spins S would have mean-field and Curie–Weiss temperatures (S + 1)/S times as large as these classical ones.", "With a U the couplings and magnons may still be too strong. Classical spins order too low, which can hide that in the temperature.", "The remaining notes are on the crystal's structure and ground state.", "In our tests on ten oxides and oxychlorides of divalent Cu, the gap in r²SCAN with a U missed measured ones by 0.4 eV on average, and was from 1.0 too narrow to 0.4 too wide.", "r²SCAN+U can choose the wrong magnetic order, or give one to a crystal that really has none."], "caution": "The crystal's structure or ground state is in some doubt; see the notes after the results.", "structure": {"cell": {"a": 14.464, "b": 5.466, "c": 7.415}, "sites": [["Sr", "4c", 0.1996, 0.25, 0.1173], ["Cu", "4c", 0.1365, 0.25, 0.6106], ["V", "4c", 0.3882, 0.25, 0.8568], ["V", "4c", 0.4114, 0.25, 0.3863], ["O", "4c", 0.0248, 0.25, 0.134], ["O", "4c", 0.3698, 0.25, 0.6173], ["O", "4c", 0.4936, 0.25, 0.9277], ["O", "8d", 0.1413, 0.0003, 0.7961], ["O", "8d", 0.1719, 0.499, 0.4343]], "relaxed_in": "r²SCAN+U (U = 3 eV on Cu and 1 eV on V)", "starting_structure": "a measured one from the Crystallography Open Database"}, "values": {"curie_temperature_K": null, "mean_field_temperature_K": 3.6, "curie_weiss_temperature_K": 3.6, "model_keeps_the_order": true, "magnon_bandwidth_meV": 3.4, "spin_wave_stiffness_meV_Å2": 2.9, "exchange_stiffness_pJ_per_m": 0.01, "mean_spins_with_what_they_induce_μB": {"Cu": 1.0}, "chief_couplings": [{"pair": "Cu–Cu", "distance_Å": 5.07, "neighbours": 2, "J_meV": 0.06}, {"pair": "Cu–Cu", "distance_Å": 5.47, "neighbours": 2, "J_meV": 0.35}, {"pair": "Cu–Cu", "distance_Å": 5.66, "neighbours": 4, "J_meV": 0.03}, {"pair": "Cu–Cu", "distance_Å": 7.41, "neighbours": 2, "J_meV": -0.03}, {"pair": "Cu–Cu", "distance_Å": 7.51, "neighbours": 2, "J_meV": 0.02}]}, "ground_state": {"method": "r²SCAN+U", "program": "dft", "energy_above_hull_meV_per_atom": 8, "magnetic_order": "ferromagnetic", "kind_of_order_is_decided_in_this_method": false}, "notes_on_the_results": {"notes": ["They are fitted to E = −Σ J e·e over pairs of unit vectors, so a positive J favours parallel spins. There are 7 couplings, out to 9.0 Å, which take in those of longer bonds. Of the couplings, 2 are too small to tell from none, and taken as none. The fit misses the energies by 0.00 meV per spin, where those energies span 0.84 meV per spin.", "All of one atom's couplings add up to: Cu +0.93 meV.", "In the model this order is stable against every small turn, so no spiral, canting or other order lies lower.", "In a classical Monte Carlo (UppASD) it orders at 1.8 K, against 3.6 K in mean field. In one direction the order has next to no stiffness, so the Monte Carlo's figure depends much on the shape of the sample that was simulated, and isn't given as a value.", "The magnons are from linear spin-wave theory without anisotropy. Their stiffness is the geometric mean of three principal values that run from 0.28 to 23 meV Å².", "The remaining notes are on the crystal's structure and ground state.", "The magnetic order is undecided, since the lowest states are too close to rank with confidence."]}, "run_times": {"this_property": ["r²SCAN+U single point, 15 runs (spin-polarised): from 24 s (44 atoms, 24 k-points) to 1.8 min (88 atoms, 16 k-points) on 16 vCPUs (AMD EPYC), summing to 15 min.", "UppASD, classical Heisenberg Monte Carlo temperature scan with the model's ground state and spin waves (4 spins and 24 couplings per cell, supercells of some thousands of spins): 21 s on 16 vCPUs (AMD EPYC).", "Together these used 4.0 vCPU-hours."]}}